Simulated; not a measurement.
{"formula": "ZrCl2", "space_group": "P-1", "property": "electric field gradients and quadrupole couplings", "method": {"name": "r²SCAN+rVV10", "program": "dft", "known_error": "In our tests on 74 crystals, none a known magnet or with a U, 83 quadrupole couplings lay typically 10% from the measured ones, but small ones can be far off, and in four salts with nearly degenerate d orbitals Fe's Mössbauer splittings were mostly 1.6 to 3 times too large."}, "notes": ["The gradients are for atoms at rest. Vzz is the tensor's principal value of largest size. A coupling is the size of eQVzz/h, for the isotope's tabulated quadrupole moment Q (Stone, IAEA, INDC(NDS)-0833, 2021). A site's number counts its element's sites in the structure's order.", "The gradients are those of the magnetic state, whose order, uneven filling of the orbitals or slight distortion can give a site a gradient or an asymmetry that the structure's symmetry forbids. Where it makes a site's atoms differ, the largest is given. An NQR line leaves out the hyperfine field of that order, which would split it.", "The remaining notes are on the crystal's structure and ground state.", "The crystal lies 77 meV per atom above another structure of this formula, a measured one (COD 1530902) in space group R3m.", "r²SCAN+rVV10 can choose the wrong magnetic order, or give one to a crystal that really has none."], "caution": "Some of these results are doubtful; see the notes after them.", "values": {"sites": {"Zr1": {"Vzz_1e21_V_per_m2": -3.62, "asymmetry": 0.53, "isotope": "91Zr", "quadrupole_coupling_size_MHz": 15.4, "highest_NQR_line_MHz": 4.4}, "Zr2": {"Vzz_1e21_V_per_m2": -3.66, "asymmetry": 0.64, "isotope": "91Zr", "quadrupole_coupling_size_MHz": 15.6, "highest_NQR_line_MHz": 4.38}, "Zr3": {"Vzz_1e21_V_per_m2": 3.81, "asymmetry": 0.96, "isotope": "91Zr", "quadrupole_coupling_size_MHz": 16.2, "highest_NQR_line_MHz": 4.31}, "Cl1": {"Vzz_1e21_V_per_m2": -7.56, "asymmetry": 0.84, "Vzz_axis": "at 89° to its shortest bond (to Zr)", "isotope": "35Cl", "quadrupole_coupling_size_MHz": 14.9, "highest_NQR_line_MHz": 8.3}, "Cl2": {"Vzz_1e21_V_per_m2": -4.86, "asymmetry": 0.15, "Vzz_axis": "at 89° to its shortest bond (to Zr)", "isotope": "35Cl", "quadrupole_coupling_size_MHz": 9.6, "highest_NQR_line_MHz": 4.82}, "Cl3": {"Vzz_1e21_V_per_m2": -7.66, "asymmetry": 0.97, "isotope": "35Cl", "quadrupole_coupling_size_MHz": 15.1, "highest_NQR_line_MHz": 8.68}, "Cl4": {"Vzz_1e21_V_per_m2": -7.28, "asymmetry": 0.76, "Vzz_axis": "at 89° to its shortest bond (to Zr)", "isotope": "35Cl", "quadrupole_coupling_size_MHz": 14.4, "highest_NQR_line_MHz": 7.86}, "Cl5": {"Vzz_1e21_V_per_m2": -5.03, "asymmetry": 0.62, "Vzz_axis": "at 90° to its shortest bond (to Zr)", "isotope": "35Cl", "quadrupole_coupling_size_MHz": 9.93, "highest_NQR_line_MHz": 5.27}, "Cl6": {"Vzz_1e21_V_per_m2": -4.99, "asymmetry": 0.72, "Vzz_axis": "at 89° to its shortest bond (to Zr)", "isotope": "35Cl", "quadrupole_coupling_size_MHz": 9.85, "highest_NQR_line_MHz": 5.34}}}, "structure": {"cell": {"a": 7.891, "b": 8.072, "c": 8.145, "alpha": 107.72, "beta": 107.89, "gamma": 107.04}, "sites": [["Zr", "2i", 0.0358, 0.1108, 0.3145], ["Zr", "2i", 0.1091, 0.3173, 0.0375], ["Zr", "2i", 0.2796, 0.0323, 0.0955], ["Cl", "2i", 0.0794, 0.2283, 0.6873], ["Cl", "2i", 0.15, 0.4617, 0.3783], ["Cl", "2i", 0.2361, 0.6938, 0.0826], ["Cl", "2i", 0.3172, 0.9246, 0.7797], ["Cl", "2i", 0.3803, 0.1497, 0.4525], ["Cl", "2i", 0.4604, 0.3764, 0.1519]], "relaxed_in": "r²SCAN+rVV10", "starting_structure": "a calculated one from the Materials Project"}, "ground_state": {"method": "r²SCAN+rVV10", "program": "dft", "energy_above_hull_meV_per_atom": 77, "magnetic_order": "antiferromagnetic", "kind_of_order_is_decided_in_this_method": false}, "notes_on_the_results": {"notes": ["By Löwdin's projections, Cl1's p orbital along the axis of Vzz holds 1.89 electrons, and the two across it 1.77 each on average; Cl3's p orbital along the axis of Vzz holds 1.88 electrons, and the two across it 1.76 each on average; Cl4's p orbital along the axis of Vzz holds 1.88 electrons, and the two across it 1.76 each on average. These counts move charge from anions to cations, so they compare only between sites with like neighbours, and to about 0.03 electron. In our tests an imbalance of under 0.2 electron followed the gradient poorly.", "Where the asymmetry is near 1, Vzz's sign and axis say little.", "The remaining notes are on the crystal's structure and ground state.", "The crystal's relaxation began in space group R-3 with 18 atoms in the primitive cell, and didn't keep that symmetry.", "Against the structure on which the magnetic orders were first compared, the lowest one's relaxation strains the crystal by up to 1.9% and shifts atoms by up to 0.19 Å.", "Where a spin is spread over several atoms, as here, the gap in r²SCAN+rVV10 was typically about half of HSE06's in our tests."]}, "run_times": {"this_property": ["r²SCAN+rVV10 single point with electric field gradients (18 atoms, 96 k-points, spin-polarised): 3.3 min on 16 vCPUs (AMD EPYC).", "r²SCAN+rVV10 single point (18 atoms, 96 k-points, spin-polarised): 3.2 min on 16 vCPUs (AMD EPYC).", "Together these used 1.7 vCPU-hours."]}}